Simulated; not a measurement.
{"formula": "MoZnSn4", "space_group": "I4/mcm", "property": "plasma frequency and Fermi velocity", "method": {"name": "r²SCAN", "program": "The DFT code and BoltzTraP2 26.3.1", "known_error": "In our tests on 28 metals, its plasma frequencies missed the measured ones by 13% in the median and were mostly too high, most of all in the magnets Fe and FeSn, at 1.7 and 2.6 times the measured."}, "notes": ["BoltzTraP2 interpolated the bands from 196 irreducible k-points. The sums over the Fermi surface are at 300 K, without spin–orbit coupling. The plasma frequency is Drude's, unscreened. All electrons are taken to have one mean free path λ, which isn't calculated. Correlations that make electrons heavier are left out.", "These are the figures of the magnetic order that is given, and can change much with that order.", "The remaining notes are on the crystal's structure and ground state.", "r²SCAN puts grey tin, the reference for Sn, about 0.1 eV per atom too far below white tin, the metal (against the real difference in Mehl et al., arXiv:2010.07168). So a metal's formation energy can be about 0.1 eV too high for each Sn atom, as our fit to measured intermetallics also finds, with a wide scatter. That changes its energy above the hull only where elemental Sn is a competing phase."], "caution": "The crystal's structure or ground state is in some doubt; see the notes after the results.", "structure": {"cell": {"a": 7.035, "c": 10.738}, "sites": [["Mo", "4a", 0, 0, 0.25], ["Zn", "4c", 0, 0, 0], ["Sn", "16l", 0.1552, 0.6552, 0.1423]], "relaxed_in": "r²SCAN", "starting_structure": "a calculated one from the Alexandria database"}, "values": {"plasma_frequency_eV": 2.88, "rms_fermi_velocity_1e5_m_per_s": 3.35, "resistivity_times_mean_free_path_1e-16_ohm_m2": 21.5, "lowest_plasma_frequency_eV": 2.6, "highest_plasma_frequency_eV": 3.37, "resistivity_times_mean_free_path_along_best_axis_1e-16_ohm_m2": 15.8, "resistivity_times_mean_free_path_along_worst_axis_1e-16_ohm_m2": 26.3, "spin_polarisation_of_current_percent": -25}, "ground_state": {"method": "r²SCAN", "program": "dft", "energy_above_hull_meV_per_atom": 101, "magnetic_order": "ferromagnetic", "kind_of_order_is_decided_in_this_method": false}, "notes_on_the_results": {"notes": ["The plasma frequency is 2.60 eV in the ab plane and 3.37 along c, with a root mean square of 2.88.", "The resistivity times λ is 26.3 × 10⁻¹⁶ Ω m² in the ab plane and 15.8 along c, with a harmonic mean of 21.5.", "The mean plasma frequency is 1.76 eV for the majority spin and 2.27 eV for the minority spin, which add in squares. In these sums the two spins have 0.32 and 0.31 states per eV and atom, with root-mean-square velocities of 2.86 and 3.79 × 10⁵ m/s. With one relaxation time, the current's spin polarisation is 25%, in favour of the minority spin.", "The remaining notes are on the crystal's structure and ground state.", "The magnetic order is undecided, since the lowest states are too close to rank with confidence. DFT often gives a metal weak moments that the real one lacks, so this one's may not be real."]}, "run_times": {"this_property": ["r²SCAN single point with band energies, 5 runs (12 atoms, 7×7×7 k-mesh, spin-polarised): from 12 s (bands at 40 k-points) to 58 s (bands at 320 k-points) on 16 vCPUs, summing to 2.5 min.", "BoltzTraP2, band interpolation and Boltzmann transport, 3 runs (12 atoms, 12 bands): from 6 s (40 irreducible k-points) to 7 s (196 irreducible k-points) on 4 vCPUs (AMD EPYC), summing to 19 s.", "Together these used 42 vCPU-minutes."]}}